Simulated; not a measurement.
{"formula": "Ca2CuIn6Sn2", "space_group": "P4/mmm", "property": "Mössbauer parameters", "of": {"nucleus": "119Sn"}, "method": {"name": "r²SCAN", "program": "dft", "known_error": "In our tests its isomer shifts missed 27 measured ones by 0.12 mm/s on average, and its splittings were typically a quarter off, and too large for tin(II)."}, "notes": ["The parameters are for atoms at rest. Velocities are for the γ ray of 23.87 keV. The splitting has the sign of eQVzz, for the excited level's tabulated quadrupole moment Q of −132 mb (Stone, IAEA, INDC(NDS)-0833, 2021).", "The isomer shift is against CaSnO₃ or SnO₂, from the density at the nucleus by a straight line that is fitted to the measured shifts of 27 sites. How well it ranks similar crystals hasn't been tested.", "Spin–orbit coupling is left out, which can move the gradients at and beside In and Sn. In our tests it moved some heavy elements' by next to nothing, and Bi's in Bi₂Se₃ by over half.", "The remaining notes are on the crystal's structure and ground state.", "r²SCAN puts grey tin, the reference for Sn, about 0.1 eV per atom too far below white tin, the metal (against the real difference in Mehl et al., arXiv:2010.07168). So a metal's formation energy can be about 0.1 eV too high for each Sn atom, as our fit to measured intermetallics also finds, with a wide scatter. That changes its energy above the hull only where elemental Sn is a competing phase."], "values": {"sites": {"Sn": {"isomer_shift_mm_per_s": 2.45, "quadrupole_splitting_mm_per_s": -1.5, "Vzz_1e21_V_per_m2": 18.1, "asymmetry": 0, "Vzz_axis": "along c"}}}, "structure": {"cell": {"a": 4.629, "c": 12.671}, "sites": [["Ca", "2g", 0, 0, 0.3073], ["Cu", "1a", 0, 0, 0], ["In", "2e", 0, 0.5, 0.5], ["In", "4i", 0, 0.5, 0.1191], ["Sn", "2h", 0.5, 0.5, 0.304]], "relaxed_in": "r²SCAN", "starting_structure": "a calculated one, made by putting other elements into a structure from the Materials Project or the Crystallography Open Database and relaxing it with the learned potential PET-OMat"}, "ground_state": {"method": "r²SCAN", "program": "dft", "energy_above_hull_meV_per_atom": 37, "magnetic_order": "none"}, "notes_on_the_results": {"notes": ["By Löwdin's projections, Sn's valence shell holds 1.47 s and 2.62 p electrons, of which the p orbital along the axis of Vzz holds 0.72 electrons, and the two across it 0.95 each on average. These counts move charge from anions to cations, so they compare only between sites with like neighbours, and to about 0.03 electron. In our tests such counts followed large changes of a gradient, but not always those of about 10%. In a few test crystals an s electron was worth about +3.6 mm/s of shift, and a p electron −0.4."]}, "run_times": {"this_property": ["r²SCAN single point with electric field gradients (11 atoms, 726 k-points): 13 s on 16 vCPUs (AMD EPYC).", "r²SCAN single point with electric field gradients (11 atoms, 324 k-points): 23 s on 4 vCPUs (AMD EPYC).", "r²SCAN single point (11 atoms, 324 k-points): 34 s on 4 vCPUs (AMD EPYC).", "Together these used 7.3 vCPU-minutes."]}}